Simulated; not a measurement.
{"formula": "Zr3Ni4Bi4", "space_group": "I-42m", "property": "relaxed structure and formation energy", "method": {"name": "r²SCAN", "program": "dft", "known_error": "On compounds other than oxides and halides in our tests, it missed measured formation enthalpies by 0.06 eV per atom and volumes by 1.6% on average. Its competing phases and elements may have used one too. Put on one zero, their energies agreed within 0.13 meV per atom in nine of ten, but about one magnetic run in fifty ended in another state."}, "notes": ["The values with spin–orbit coupling rest on a further run, with no atom moved. All the others leave it out. In our tests on four compounds of Pb, formation energies lay 0.12 eV per atom below measured enthalpies on average without the coupling, and 0.03 below with it.", "The hull is built from a list of measured and predicted phases of these elements, in the same method. Most of those were relaxed by a learned potential and then loosely by DFT, which in a few left the potential's cell as it was.", "In our tests the cohesive energies of 22 transition metals missed by 0.4 eV per atom on average, and a compound carries its elements' errors in proportion.", "Without spin–orbit coupling, which lowers free atoms of Tl, Pb, Bi and Po, the cohesive energy is too high.", "A label such as Zr1 counts that element's sites, in the structure's order.", "The formation energy is relative to ω-Zr (lower in r²SCAN than its usual form), ferromagnetic fcc Ni and rhombohedral Bi.", "Our list of phases has no other structure of this formula, so none was compared."], "caution": "Some of these results are doubtful; see the notes after them.", "structure": {"cell": {"a": 6.205, "c": 12.228}, "sites": [["Zr", "2a", 0, 0, 0], ["Zr", "4d", 0, 0.5, 0.25], ["Ni", "8i", 0.2345, 0.2345, 0.1301], ["Bi", "4c", 0, 0.5, 0], ["Bi", "4e", 0, 0, 0.2682]], "relaxed_in": "r²SCAN", "before_relaxation": {"source": "a calculated one from the Open Quantum Materials Database", "space_group": "I-42m", "cell": {"a": 6.207, "c": 12.401}, "sites": [["Zr", "2a", 0, 0, 0], ["Zr", "4d", 0, 0.5, 0.25], ["Ni", "8i", 0.2477, 0.2477, 0.1262], ["Bi", "4c", 0, 0.5, 0], ["Bi", "4e", 0, 0, 0.2533]]}}, "values": {"formation_energy_eV_per_atom": -0.445, "energy_above_hull_meV_per_atom": 0, "cohesive_energy_eV_per_atom": 4.52, "band_gap_eV": 0.62, "gap_is_direct": false, "least_direct_gap_eV": 1.08, "density_g_per_cm3": 9.48, "volume_Å3_per_atom": 21.4, "magnetic_order": "none", "formation_energy_with_spin_orbit_eV_per_atom": -0.399, "band_gap_with_spin_orbit_eV": 0.56, "least_direct_gap_with_spin_orbit_eV": 0.97, "dimensions_of_bonding": 3, "is_polar": false, "nearest_neighbours_Å": {"Zr–Ni": 2.6, "Ni–Bi": 2.64}, "neighbours": {"Zr1": "4 Ni at 2.60 Å and 6 Bi (4 at 3.10 and 2 at 3.28 Å)", "Zr2": "4 Ni at 2.64 Å and 6 Bi (2 at 3.06 and 4 at 3.11 Å)", "Ni": "3 Zr (1 at 2.60 and 2 at 2.64 Å) and 4 Bi (1 at 2.64, 1 at 2.66 and 2 at 2.71 Å)", "Bi1": "4 Ni at 2.71 Å and 4 Zr (2 at 3.06 and 2 at 3.10 Å)", "Bi2": "4 Ni (2 at 2.64 and 2 at 2.66 Å) and 5 Zr (4 at 3.11 and 1 at 3.28 Å)"}, "lowest_mixture_of_other_formulas": [{"formula": "ZrNi3", "space_group": "P6_3/mmc", "share_of_atoms": 0.485, "formation_energy_eV_per_atom": -0.441, "structure_is_from": "the Materials Project"}, {"formula": "ZrBi2", "space_group": "Pnnm", "share_of_atoms": 0.455, "formation_energy_eV_per_atom": -0.353, "structure_is_from": "the Materials Project"}, {"formula": "Bi", "share_of_atoms": 0.061}], "energy_above_that_mixture_meV_per_atom": -70}, "notes_on_the_results": {"notes": ["DFT reaches this structure both by itself and after a learned potential has taken the relaxation's first steps. No distortion of lower symmetry was looked for, except any that an order of spins or orbitals brings, so the crystal may be unstable against one.", "With a gap as narrow as this crystal's, r²SCAN can put the wrong valley lowest, as it does in Ge.", "The relaxed crystal is itself among the listed phases, one from OQMD.", "No moments survive from a start with parallel spins.", "The band gap is indirect, from the zone-boundary point k = (0.5, 0.5, 0) to the zone-boundary point k = (0, 0, 1). The least direct gap lies at a point near k = (0.33, 0, 1). Here k is in the reciprocal axes of the conventional cell.", "Spin–orbit coupling narrows the gap in r²SCAN little, if at all. In our tests on such compounds of Pb, Bi or Po, that gap was typically 20 to 30% narrower than HSE06's, which may itself be too wide."]}, "run_times": {"relaxation_and_ground_state": ["The learned potential PET-OMat, first guess at the structure, which DFT may not use (11 atoms): 7 s on 4 vCPUs (AMD EPYC).", "r²SCAN single point, 6 runs (11 atoms): from 11 s (75 k-points) to 26 s (200 k-points) on 4 vCPUs (AMD EPYC), summing to 2.1 min.", "r²SCAN relaxation, 2 runs (11 atoms, 4 steps): 15 s (36 k-points) and 17 s (75 k-points) on 4 vCPUs (AMD EPYC).", "r²SCAN single point with band energies, 2 runs (11 atoms, 5×5×5 k-mesh): 29 s (bands at 14 k-points) and 55 s (bands at 62 k-points) on 4 vCPUs (AMD EPYC).", "r²SCAN+SOC single point with band energies (11 atoms, 75 k-points, bands at 10 k-points): 20 s on 16 vCPUs (AMD EPYC).", "Together these used 22 vCPU-minutes."]}}